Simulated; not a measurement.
{"material": "amorphous Si₆₉La₃₁ oxynitride with 25% N", "family": "silicate glasses and oxynitrides", "design": {"base": "Si", "second": "La", "second_percent": 31, "third": null, "third_percent": 0, "fourth": null, "fourth_percent": 0, "nitrogen": 25}, "nominal_atomic_percent": {"La": 11.74, "N": 15.53, "O": 46.59, "Si": 26.14}, "method": "One cell of this glass, which learned potentials quenched from the melt and DFT then relaxed. One cell's values scatter about the glass's. Springs kept the hot anions from pairing. So fast a quench leaves more disorder than a real glass has, and the composition may really crystallise or unmix. VASP then calculated the cells in r²SCAN+rVV10 at one k-point, without spin. A cell counts as relaxed if no force is over 0.15 eV/Å. A learned potential proposes how the ions follow a strain or a field, and directions in which it slides are pinned. That can leave one cell's modulus a fifth too high. The moduli are Voigt's averages, an upper bound. Neighbours are counted within 1.32 times the cation's usual distance to its three nearest anions, and their means are over the cations. The mean bond length averages each kind of bond's median. The formation energy is from the elements' crystals and molecules, whose runs had their own cutoff and k-meshes, with no correction. The electrons' responses are plain r²SCAN's. The spectrum is of independent electrons on a finer mesh, with the empty bands raised by HSE06's shift. Tauc's line is fitted where α is 30,000 to 200,000 per cm, and no gap is given where it ends well below the cells' lowest transitions. The index is at 633 nm, from ε∞ in a finite field, with that spectrum's dispersion.", "check_against_measurements": {"summary": "Against measurements on dense films and bulk glasses of oxides and oxynitrides, this method's mean error, and its root-mean-square error in a change, were: density 1% low and 5% (45 cases); Young's modulus 18% low and 21% (29 cases); index 1% high and 3% (34 cases); dielectric constant κ 3% low and 37% (76 cases); Tauc gap 13% low and 23% (31 cases, and 1 with no value). Over amorphous materials of all sorts, they were 1% high and 2% for 50 bond lengths, and 1% high and 13% for 53 coordination numbers. No formation energy or thermal conductivity was compared.", "properties": {"density": {"bar": "met", "least_change_taken_as_resolved": "12%"}, "Young's modulus": {"bar": "missed, with an error in a change of 21% (23% among films), against a bar of 11% and 64% for predicting no change", "least_change_taken_as_resolved": "26%"}, "refractive index": {"bar": "missed, with an error in a change of 4.1% among films, against a bar of 3.5% and 19% for predicting no change", "least_change_taken_as_resolved": "7%"}, "dielectric constant κ": {"bar": "missed, with an error in a change of 37% (45% among films), against a bar of 15% and 90% for predicting no change", "least_change_taken_as_resolved": "57%"}, "Tauc gap": {"bar": "missed, with an error in a change of 23%, against a bar of 9% and 39% for predicting no change", "least_change_taken_as_resolved": "26%"}, "mean bond length": {"bar": "missed, with an error in a change of 2.7% among films, against a bar of 2% and 22% for predicting no change", "least_change_taken_as_resolved": "4%"}, "mean coordination number": {"bar": "missed, with an error in a change of 13% (15% among films), against a bar of 10% and 69% for predicting no change", "least_change_taken_as_resolved": "17%"}}}, "known_limit": "In the comparison with measurements, five of nine films with much La or Zr had a calculated κ of 1.6 to 1.8 times the measured one, though two of LaLuO₃ had a third too little. So a rise in κ that comes from adding either may not be real.", "atoms_in_the_cell": {"La": 12, "N": 16, "O": 48, "Si": 27}, "density_g_per_cm3": 4.006, "youngs_modulus_gpa": 92.706, "mean_coordination": 5.026, "mean_bond_length_angstrom": 2.073, "formation_energy_ev_per_atom": -2.758, "static_dielectric_constant": 11.212, "refractive_index": 1.826, "tauc_gap_ev": 5.036, "bulk_modulus_gpa": 75.049, "shear_modulus_gpa": 35.818, "electronic_dielectric_constant": 3.265, "hse06_gap_between_levels_at_gamma_ev": 4.737, "failures": [], "structure_from_the_learned_potential": {"cubic_cell_side_angstrom": 11.223, "positions_angstrom": {"La": [[11.001, 4.703, 2.154], [8.328, 1.016, 1.034], [2.131, 5.275, 7.707], [8.018, 8.855, 8.93], [6.296, 4.95, 7.957], [10.668, 10.102, 3.539], [5.308, 8.481, 3.839], [1.331, 6.989, 4.408], [10.772, 11.204, 8.758], [5.117, 9.21, 0.068], [6.434, 5.022, 3.598], [5.201, 0.77, 2.728]], "N": [[0.967, 9.239, 5.843], [1.107, 1.548, 9.807], [8.169, 6.816, 7.332], [1.869, 3.094, 3.045], [8.97, 2.727, 5.191], [10.255, 6.26, 9.054], [2.694, 4.401, 5.455], [1.245, 0.126, 2.312], [0.063, 4.331, 4.517], [11.029, 6.801, 6.477], [4.611, 3.217, 3.584], [8.797, 5.315, 4.029], [5.72, 2.619, 0.491], [9.613, 4.464, 6.839], [7.736, 7.399, 2.54], [3.849, 4.518, 1.18]], "O": [[10.926, 3.941, 10.312], [2.973, 10.969, 5.404], [10.109, 8.887, 10.118], [8.411, 0.045, 5.07], [8.244, 4.444, 10.012], [1.384, 8.847, 2.866], [6.092, 1.733, 9.168], [10.288, 1.722, 7.459], [3.785, 10.015, 2.223], [7.382, 8.57, 0.014], [3.287, 8.335, 4.929], [8.897, 7.999, 4.857], [0.932, 7.148, 10.751], [9.907, 9.305, 7.363], [6.416, 9.683, 2.054], [5.845, 10.687, 4.629], [3.382, 7.215, 0.707], [2.064, 9.467, 0.398], [8.218, 0.063, 8.944], [3.46, 9.188, 7.32], [6.574, 0.42, 6.957], [4.043, 2.054, 5.948], [2.438, 0.86, 7.707], [3.189, 8.226, 9.694], [9.788, 1.069, 3.093], [0.795, 8.266, 8.434], [6.46, 6.907, 5.23], [8.68, 3.422, 1.352], [1.44, 1.965, 5.469], [9.006, 9.878, 1.803], [5.477, 4.293, 5.873], [5.568, 8.54, 8.914], [6.584, 5.098, 0.911], [4.476, 6.451, 2.938], [9.885, 1.445, 10.649], [4.067, 6.569, 7.792], [2.748, 3.38, 8.541], [5.207, 4.752, 9.92], [7.173, 9.189, 6.346], [10.546, 7.1, 3.045], [1.861, 5.878, 2.357], [3.211, 1.84, 1.529], [0.487, 2.495, 1.048], [5.8, 0.132, 0.05], [7.841, 2.59, 7.722], [7.301, 1.638, 3.223], [9.386, 5.688, 0.424], [3.759, 1.323, 9.999]], "Si": [[2.64, 9.445, 5.916], [4.122, 8.105, 8.324], [2.283, 7.996, 11.006], [5.273, 1.502, 10.552], [3.372, 6.024, 1.84], [9.25, 2.772, 6.9], [11.219, 8.441, 6.943], [1.471, 3.438, 4.698], [5.275, 4.21, 0.21], [9.787, 5.077, 10.135], [11.059, 7.71, 9.64], [0.007, 2.335, 10.7], [2.703, 1.166, 6.14], [7.244, 1.14, 8.24], [1.586, 1.702, 2.011], [7.004, 10.713, 5.724], [2.162, 9.967, 2.011], [9.011, 6.948, 3.546], [3.467, 3.297, 2.358], [2.54, 1.847, 9.046], [8.069, 4.602, 0.481], [7.781, 8.807, 1.61], [8.621, 1.437, 4.154], [7.711, 7.658, 5.936], [9.692, 4.316, 5.049], [4.188, 3.531, 5.239], [9.75, 6.098, 7.342]]}}, "structure_relaxed_by_dft": {"cubic_cell_side_angstrom": 11.231, "positions_angstrom": {"La": [[11.043, 4.694, 2.129], [8.358, 1.022, 1.037], [1.828, 5.116, 7.655], [8.002, 8.861, 8.935], [5.992, 5.405, 7.873], [10.652, 10.064, 3.537], [5.323, 8.488, 3.895], [1.359, 6.976, 4.414], [10.81, 11.201, 8.732], [5.087, 9.228, 0.101], [6.454, 5.025, 3.578], [5.201, 0.771, 2.764]], "N": [[0.949, 9.275, 5.842], [1.137, 1.481, 9.86], [8.205, 6.839, 7.346], [1.881, 3.108, 3.017], [9.032, 2.723, 5.205], [10.32, 6.232, 9.051], [2.687, 4.407, 5.437], [1.264, 0.134, 2.361], [0.083, 4.358, 4.502], [11.04, 6.815, 6.478], [4.614, 3.23, 3.58], [8.798, 5.318, 4.067], [5.741, 2.662, 0.486], [9.719, 4.456, 6.851], [7.751, 7.356, 2.536], [3.876, 4.548, 1.166]], "O": [[10.984, 3.922, 10.314], [2.976, 10.999, 5.388], [10.077, 8.859, 10.122], [8.425, 0.059, 5.104], [8.296, 4.411, 10.027], [1.381, 8.852, 2.888], [6.194, 1.641, 9.264], [10.41, 1.756, 7.466], [3.802, 10.003, 2.263], [7.334, 8.563, 0.007], [3.278, 8.355, 4.935], [8.918, 8.011, 4.842], [0.934, 7.187, 10.767], [9.898, 9.305, 7.36], [6.381, 9.615, 2.073], [5.857, 10.707, 4.644], [3.392, 7.234, 0.67], [2.081, 9.503, 0.437], [8.284, 0.014, 8.923], [3.441, 9.244, 7.322], [6.569, 0.409, 6.997], [4.05, 2.079, 5.961], [2.429, 0.86, 7.704], [3.17, 8.36, 9.713], [9.788, 1.039, 3.091], [0.776, 8.303, 8.44], [6.472, 6.908, 5.299], [8.726, 3.43, 1.375], [1.45, 1.978, 5.449], [8.973, 9.856, 1.807], [5.461, 4.35, 5.862], [5.543, 8.219, 8.792], [6.629, 5.11, 0.908], [4.489, 6.499, 2.921], [9.897, 1.445, 10.652], [3.726, 6.564, 7.773], [2.705, 3.36, 8.571], [5.241, 4.849, 9.927], [7.193, 9.205, 6.342], [10.571, 7.094, 3.051], [1.885, 5.894, 2.348], [3.228, 1.848, 1.508], [0.485, 2.483, 1.056], [5.773, 0.149, 0.17], [7.932, 2.532, 7.742], [7.312, 1.644, 3.244], [9.439, 5.684, 0.418], [3.808, 1.31, 9.978]], "Si": [[2.623, 9.481, 5.906], [3.99, 8.084, 8.308], [2.276, 8.043, 11.021], [5.298, 1.506, 10.599], [3.396, 6.049, 1.816], [9.315, 2.769, 6.921], [11.22, 8.456, 6.936], [1.484, 3.448, 4.666], [5.304, 4.251, 0.189], [9.828, 5.054, 10.135], [11.061, 7.707, 9.643], [0.029, 2.31, 10.712], [2.711, 1.184, 6.141], [7.302, 1.123, 8.259], [1.607, 1.701, 2.009], [7.012, 10.736, 5.749], [2.172, 9.983, 2.053], [9.03, 6.932, 3.542], [3.489, 3.316, 2.331], [2.551, 1.816, 9.068], [8.108, 4.593, 0.474], [7.757, 8.767, 1.611], [8.642, 1.443, 4.171], [7.753, 7.681, 5.947], [9.727, 4.32, 5.056], [4.187, 3.554, 5.233], [9.765, 6.095, 7.346]]}}, "run_times": ["melt and quench on the learned potential PET-MAD-S 1.6 (with VASP's single points, to correct its pressure), 6 runs (100 to 103 atoms): 8,063 to 8,681 s each on 4 vCPUs (AMD EPYC).", "r²SCAN+rVV10 relaxation in VASP, 6 runs (100 to 103 atoms): 545 to 1,357 s each on 16 vCPUs (AMD EPYC, Intel Xeon).", "r²SCAN response to a field in VASP, 4 runs (103 atoms): 1,568 to 2,283 s each on 16 vCPUs (AMD EPYC, Intel Xeon).", "r²SCAN+rVV10 force constants in VASP, 4 runs (103 atoms): 837 to 1,593 s each on 16 vCPUs (AMD EPYC).", "r²SCAN+rVV10 elastic constants in VASP, 6 runs (100 to 103 atoms): 950 to 3,047 s each on 16 vCPUs (AMD EPYC).", "HSE06 levels in VASP, 4 runs (103 atoms): 201 to 342 s each on 16 vCPUs (AMD EPYC).", "r²SCAN optical spectrum in VASP, 4 runs (103 atoms): 750 to 1,220 s each on 16 vCPUs (AMD EPYC)."]}